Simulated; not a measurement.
{"formula": "YScNi2", "space_group": "P4/mmm", "property": "Bader charges", "method": {"name": "r²SCAN, with Bader's analysis of the density", "program": "our DFT code", "known_error": "In our tests on over 100 crystals, our DFT code's and VASP's mean charges of an element differed by 0.01 e in the median, and by about 0.3 e at most, in perchlorates, where our DFT code's match a calculation with all the electrons."}, "notes": ["A Bader charge is not an oxidation state: in a salt it's usually smaller, and in an alloy it also counts how the atoms share the space.", "Our own script averages the atoms' charges, and gives any maximum of the density on a bond between two like atoms of a non-metal or metalloid to those atoms.", "Electrons between the atoms, as in an electride, count as an atom's unless the density has a maximum there."], "structure": {"cell": {"a": 3.257, "c": 6.523}, "sites": [["Y", "1a", 0, 0, 0], ["Sc", "1b", 0, 0, 0.5], ["Ni", "2h", 0.5, 0.5, 0.2785]], "relaxed_in": "r²SCAN", "starting_structure": "a calculated one from the Alexandria database"}, "values": {"mean_charges_e": {"Y": 1.47, "Sc": 1.48, "Ni": -1.48}, "mean_basin_volumes_Å3": {"Y": 15.5, "Sc": 11.0, "Ni": 21.3}}, "ground_state": {"method": "r²SCAN", "program": "our DFT code", "energy_above_hull_meV_per_atom": 45, "magnetic_order": "none"}, "notes_on_the_results": {"notes": ["The remaining notes are on the crystal's structure and ground state.", "Another structure of this formula, one from Alexandria in space group Amm2, lies 7 meV per atom below the crystal."]}, "run_times": {"this_property": ["Our DFT code, r²SCAN single point with Bader charges (4 atoms, 2,800 k-points): 24 s on 4 vCPUs (Intel Xeon)."]}}